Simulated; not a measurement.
{"formula": "La2Mg3Ni2Ga", "space_group": "Cm", "property": "relaxed structure and formation energy", "method": {"name": "r²SCAN", "program": "dft", "known_error": "On alloys and other crystals with few anions or none in our tests, it missed measured formation enthalpies by 0.05 eV per atom and volumes by 1.5% on average. Its competing phases and elements may have used any of our builds. Put on one zero, their energies agreed within 0.13 meV per atom in nine of ten, but about one magnetic run in fifty ended in another state."}, "notes": ["A learned potential took the relaxation's first steps, and DFT finished it. No distortion of lower symmetry was looked for, except any that an order of spins or orbitals brings, so the crystal may be unstable against one.", "The hull is built from a list of measured and predicted phases of these elements, in the same method. Most of those were relaxed by a learned potential and then loosely by DFT, which in a few left the potential's cell as it was.", "In our tests the cohesive energies of 22 transition metals missed by 0.4 eV per atom on average, and a compound carries its elements' errors in proportion.", "The states at the Fermi level are averaged over about 0.1 eV.", "A label such as La1 counts that element's sites, in the structure's order.", "Our list of phases has no other structure of this formula, so none was compared."], "structure": {"cell": {"a": 9.897, "b": 4.365, "c": 7.825, "beta": 90.47}, "sites": [["La", "2a", 0, 0, 0], ["La", "2a", 0.1049, 0, 0.5189], ["Mg", "2a", 0.3892, 0, 0.7051], ["Mg", "2a", 0.3918, 0, 0.3094], ["Mg", "2a", 0.7088, 0, 0.1988], ["Ni", "2a", 0.257, 0, 0.9916], ["Ni", "2a", 0.829, 0, 0.5225], ["Ga", "2a", 0.7095, 0, 0.8129]], "relaxed_in": "r²SCAN", "before_relaxation": {"source": "a calculated one from the Open Quantum Materials Database", "space_group": "Cm", "cell": {"a": 9.983, "b": 4.307, "c": 7.96, "beta": 90.56}, "sites": [["La", "2a", 0, 0, 0], ["La", "2a", 0.1127, 0, 0.5187], ["Mg", "2a", 0.3975, 0, 0.7033], ["Mg", "2a", 0.3987, 0, 0.3098], ["Mg", "2a", 0.71, 0, 0.1995], ["Ni", "2a", 0.2679, 0, 0.9917], ["Ni", "2a", 0.8271, 0, 0.5204], ["Ga", "2a", 0.711, 0, 0.8128]]}}, "values": {"formation_energy_eV_per_atom": -0.331, "energy_above_hull_meV_per_atom": 10, "cohesive_energy_eV_per_atom": 3.47, "band_gap_eV": 0.0, "states_at_fermi_level_per_eV_per_atom": 0.41, "unenhanced_sommerfeld_coefficient_mJ_per_K2_per_mol_of_atoms": 0.97, "density_g_per_cm3": 5.28, "volume_Å3_per_atom": 21.13, "magnetic_order": "none", "dimensions_of_bonding": 3, "is_polar": true, "nearest_neighbours_Å": {"La–Ni": 2.55, "Ni–Ga": 2.57, "Mg–Ni": 2.6}, "neighbours": {"La1": "3 Ni (1 at 2.55 and 2 at 3.25 Å), 3 Ga (1 at 3.22 and 2 at 3.35 Å), 7 Mg at 3.29 to 3.44 Å and 1 La at 3.91 Å", "La2": "3 Ni (1 at 2.73 and 2 at 3.11 Å), 8 Mg at 3.16 to 3.48 Å, 2 Ga at 3.33 Å and 1 La at 3.91 Å", "Mg1": "3 Ni (1 at 2.60 and 2 at 2.67 Å), 3 Ga (2 at 2.94 and 1 at 3.27 Å), 1 Mg at 3.10 Å and 5 La (1 at 3.16, 2 at 3.35 and 2 at 3.39 Å)", "Mg2": "3 Ni (1 at 2.81 and 2 at 2.82 Å), 4 Mg (2 at 2.96, 1 at 3.10 and 1 at 3.26 Å) and 5 La (1 at 3.29 and 4 at 3.44 Å)", "Mg3": "3 Ni (2 at 2.76 and 1 at 2.79 Å), 3 Mg (2 at 2.96 and 1 at 3.26 Å), 1 Ga at 3.02 Å and 5 La (1 at 3.29, 2 at 3.38 and 2 at 3.48 Å)", "Ni1": "3 La (1 at 2.55 and 2 at 3.25 Å), 4 Mg (1 at 2.60, 2 at 2.76 and 1 at 2.81 Å) and 2 Ga at 2.63 Å", "Ni2": "1 Ga at 2.57 Å, 5 Mg (2 at 2.67, 1 at 2.79 and 2 at 2.82 Å) and 3 La (1 at 2.73 and 2 at 3.11 Å)", "Ga": "3 Ni (1 at 2.57 and 2 at 2.63 Å), 4 Mg (2 at 2.94, 1 at 3.02 and 1 at 3.27 Å) and 5 La (1 at 3.22, 2 at 3.33 and 2 at 3.35 Å)"}, "lowest_mixture_of_other_formulas": [{"formula": "LaMg2Ni", "space_group": "Cmcm", "share_of_atoms": 0.5, "formation_energy_eV_per_atom": -0.208, "structure_is_from": "the Materials Project"}, {"formula": "LaNiGa", "space_group": "P2_1/c", "share_of_atoms": 0.25, "formation_energy_eV_per_atom": -0.615, "structure_is_from": "the Materials Project"}, {"formula": "Mg2Ni", "space_group": "P6_222", "share_of_atoms": 0.125, "formation_energy_eV_per_atom": -0.123, "structure_is_from": "the Materials Project"}, {"formula": "LaMgGa", "space_group": "P-62m", "share_of_atoms": 0.125, "formation_energy_eV_per_atom": -0.548, "structure_is_from": "the Materials Project"}], "energy_above_that_mixture_meV_per_atom": 10}, "notes_on_the_results": {"notes": ["The formation energy is relative to double hcp La, hcp Mg, ferromagnetic fcc Ni and α-Ga.", "No lower state came from starting with parallel or opposed spins."]}, "run_times": {"relaxation_and_ground_state": ["The learned potential PET-OMat, first guess at the structure, which DFT may not use (8 atoms): 10 s on 4 vCPUs (AMD EPYC).", "r²SCAN single point, 4 runs (8 atoms): from 18 s (243 k-points, light settings) to 24 s (72 k-points, spin-polarised) on 4 vCPUs (AMD EPYC), summing to 79 s.", "r²SCAN single point, 9 runs: from 11 s (8 atoms, 243 k-points, spin-polarised, light settings) to 28 s (16 atoms, 120 k-points, spin-polarised, light settings) on 16 vCPUs (AMD EPYC), summing to 2.8 min.", "r²SCAN relaxation (8 atoms, 240 k-points, 6 steps): 21 s on 16 vCPUs (AMD EPYC).", "r²SCAN single point with band energies (8 atoms, 288 k-points, bands at 377 k-points): 20 s on 16 vCPUs (AMD EPYC).", "Together these used 62 vCPU-minutes."]}}